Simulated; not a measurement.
{"formula": "BaSr3Ni", "space_group": "I4mm", "property": "electric field gradients and quadrupole couplings", "method": {"name": "r²SCAN+rVV10", "program": "our DFT code", "known_error": "In our tests on 74 crystals, 83 quadrupole couplings of various elements lay typically 10% from the measured ones, and within 25% four times in five, though small ones can be far off."}, "notes": ["The gradients are for atoms at rest. Vzz is the tensor's principal value of largest size. A coupling is the size of eQVzz/h, for the isotope's tabulated quadrupole moment Q (Stone, IAEA, INDC(NDS)-0833, 2021). A site's number counts its element's sites in the structure's order.", "The gradient at Ni is less sure than the known error says. In our repeats of gradients over 0.3 × 10²¹ V/m² that passed our other checks, our DFT code's and VASP's sizes differed by over a quarter at 17 of 48 sites of Ni and 12 of 44 of Ir, against 4% of all others."], "caution": "Some of these results are doubtful; see the notes after them.", "values": {"sites": {"Ba": {"Vzz_1e21_V_per_m2": -0.38, "asymmetry": 0.0, "Vzz_axis": "along c (towards a neighbouring Ni)", "isotope": "137Ba", "quadrupole_coupling_size_MHz": 2.2, "highest_NQR_line_MHz": 1.1}, "Sr1": {"Vzz_1e21_V_per_m2": -3.24, "asymmetry": 0.0, "isotope": "87Sr", "quadrupole_coupling_size_MHz": 23.9, "highest_NQR_line_MHz": 3.98}, "Sr2": {"Vzz_1e21_V_per_m2": -6.11, "asymmetry": 0.09, "isotope": "87Sr", "quadrupole_coupling_size_MHz": 45.0, "highest_NQR_line_MHz": 7.5}, "Ni": {"Vzz_1e21_V_per_m2": 2.2, "asymmetry": 0.0, "isotope": "61Ni", "quadrupole_coupling_size_MHz": 8.63, "highest_NQR_line_MHz": 4.32}}}, "structure": {"cell": {"a": 6.018, "c": 12.435}, "sites": [["Ba", "2a", 0, 0, 0], ["Sr", "2a", 0, 0, 0.4714], ["Sr", "4b", 0, 0.5, 0.2358], ["Ni", "2a", 0, 0, 0.2356]], "relaxed_in": "r²SCAN+rVV10", "starting_structure": "a calculated one from the Open Quantum Materials Database"}, "ground_state": {"method": "r²SCAN+rVV10", "program": "our DFT code", "energy_above_hull_meV_per_atom": 55, "magnetic_order": "none"}, "notes_on_the_results": {"notes": ["At Sr1, Sr2 and Ni, a coarser mesh of k-points may change the gradient by up to a quarter, or by 0.04 × 10²¹ V/m² where it is small."]}, "run_times": {"this_property": ["Our DFT code, r²SCAN+rVV10 single point with electric field gradients (5 atoms, 2,025 k-points): 19 s on 16 vCPUs (AMD EPYC).", "Our DFT code, r²SCAN+rVV10 single point with electric field gradients (5 atoms, 864 k-points): 26 s on 4 vCPUs (AMD EPYC).", "Together these used 6.8 vCPU-minutes."]}}